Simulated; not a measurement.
{"formula": "La3Cu3Si", "space_group": "C2/m", "property": "electric field gradients and quadrupole couplings", "method": {"name": "r²SCAN", "program": "dft", "known_error": "In our tests on 74 crystals, none a known magnet or with a U, 83 quadrupole couplings lay typically 10% from the measured ones, but small ones can be far off, and in four salts with nearly degenerate d orbitals Fe's Mössbauer splittings were mostly 1.6 to 3 times too large."}, "notes": ["The gradients are for atoms at rest. Vzz is the tensor's principal value of largest size. A coupling is the size of eQVzz/h, for the isotope's tabulated quadrupole moment Q (Stone, IAEA, INDC(NDS)-0833, 2021). A site's number counts its element's sites in the structure's order.", "At La1, La2, La3 and Si, a coarser mesh of k-points may change the gradient by up to a quarter, or by 0.04 × 10²¹ V/m² where it is small.", "The gradients are those of the magnetic state, whose order, uneven filling of the orbitals or slight distortion can give a site a gradient or an asymmetry that the structure's symmetry forbids. Where it makes a site's atoms differ, the largest is given. An NQR line leaves out the hyperfine field of that order, which would split it."], "caution": "The crystal's structure or ground state is in some doubt; see the notes after the results.", "structure": {"cell": {"a": 10.982, "b": 4.161, "c": 15.81, "beta": 112.66}, "sites": [["La", "4i", 0.0823, 0, 0.4071], ["La", "4i", 0.0912, 0, 0.9224], ["La", "4i", 0.2769, 0, 0.2282], ["Cu", "4i", 0.3854, 0, 0.4372], ["Cu", "4i", 0.3962, 0, 0.9229], ["Cu", "4i", 0.424, 0, 0.7649], ["Si", "4i", 0.2248, 0, 0.6226]], "relaxed_in": "r²SCAN", "starting_structure": "a calculated one from the Alexandria database"}, "values": {"sites": {"La1": {"Vzz_1e21_V_per_m2": -9.1, "asymmetry": 0.09, "isotope": "139La", "quadrupole_coupling_size_MHz": 45.3, "highest_NQR_line_MHz": 9.71}, "La2": {"Vzz_1e21_V_per_m2": 10.2, "asymmetry": 0.02, "isotope": "139La", "quadrupole_coupling_size_MHz": 50.7, "highest_NQR_line_MHz": 10.9}, "La3": {"Vzz_1e21_V_per_m2": 9.77, "asymmetry": 0.53, "isotope": "139La", "quadrupole_coupling_size_MHz": 48.7, "highest_NQR_line_MHz": 10.1}, "Cu1": {"Vzz_1e21_V_per_m2": 9.55, "asymmetry": 0.07, "Vzz_axis": "at 88° to its shortest bond (to Si)", "isotope": "63Cu", "quadrupole_coupling_size_MHz": 50.8, "highest_NQR_line_MHz": 25.4}, "Cu2": {"Vzz_1e21_V_per_m2": -5.47, "asymmetry": 0.59, "Vzz_axis": "at 28° to its shortest bond (to Cu)", "isotope": "63Cu", "quadrupole_coupling_size_MHz": 29.1, "highest_NQR_line_MHz": 15.4}, "Cu3": {"Vzz_1e21_V_per_m2": -5.94, "asymmetry": 0.4, "Vzz_axis": "at 20° to its shortest bond (to Si)", "isotope": "63Cu", "quadrupole_coupling_size_MHz": 31.6, "highest_NQR_line_MHz": 16.2}, "Si": {"Vzz_1e21_V_per_m2": 1.25, "asymmetry": 0.02}}}, "ground_state": {"method": "r²SCAN", "program": "dft", "energy_above_hull_meV_per_atom": 55, "magnetic_order": "ferromagnetic", "kind_of_order_is_decided_in_this_method": false}, "notes_on_the_results": {"notes": ["By Löwdin's projections, Cu1's d orbitals hold 9.68 electrons, and dxy + dx²−y² − (dxz + dyz)/2 − dz² is −0.02, with z along the axis of Vzz; Cu2's d orbitals hold 9.70 electrons, and dxy + dx²−y² − (dxz + dyz)/2 − dz² is −0.01, with z along the axis of Vzz; Cu3's d orbitals hold 9.70 electrons, and dxy + dx²−y² − (dxz + dyz)/2 − dz² is +0.02, with z along the axis of Vzz. These counts move charge from anions to cations, so they compare only between sites with like neighbours, and to about 0.03 electron. A positive imbalance makes Vzz more positive, but uneven p orbitals, which aren't counted, often outweigh it.", "The remaining notes are on the crystal's structure and ground state.", "The crystal's relaxation moved far from the starting structure.", "The magnetic order is undecided, since a rougher run with opposed spins, which are slight within the atomic spheres, ended near or below parallel spins and wasn't followed up. DFT often gives a metal weak moments that the real one lacks, so this one's may not be real."]}, "run_times": {"this_property": ["r²SCAN single point with electric field gradients, 2 runs (14 atoms, spin-polarised): 71 s (288 k-points) and 8.3 min (720 k-points) on 16 vCPUs.", "r²SCAN single point (14 atoms, 288 k-points, spin-polarised): 1.9 min on 16 vCPUs (AMD EPYC).", "Together these used 3.1 vCPU-hours."]}}